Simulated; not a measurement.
{"formula": "Bi2S3", "space_group": "Pnma", "property": "relaxed structure and ground state", "method": {"name": "PBE", "program": "dft", "in_general": "The crystal is relaxed with density functional theory in a plane-wave PAW code, using PBE, a GGA functional, with spin. DFT starts from a learned potential's guess (PET-MAD or PET-OMat) where that lies near the starting structure, and from the starting structure too where the guess goes far. A few collinear magnetic orders are tried wherever a moment survives, and the relaxation keeps the starting symmetry unless such an order lowers it. All this is at 0 K, for perfectly ordered crystals, without zero-point energy, spin–orbit coupling, a Hubbard U or long-range dispersion forces.", "caveats": ["Spin–orbit coupling, which is left out, may narrow or close this gap. In our tests on 266 insulators with bismuth, pooled over methods from PBE and r²SCAN to hybrids and G₀W₀, it took 0.45 eV off the gap in the median, and up to 1.7."]}, "values": {"volume_Å3_per_atom": 26.64, "density_g_per_cm3": 6.41, "formation_energy_eV_per_atom": -0.362, "band_gap_eV": 1.38, "least_direct_gap_eV": 1.38, "magnetic_order": "none"}, "structure": {"cell": {"a": 11.852, "b": 4.02, "c": 11.184}, "sites": [["Bi", "4c", 0.021, 0.25, 0.1729], ["Bi", "4c", 0.3459, 0.25, 0.9675], ["S", "4c", 0.0468, 0.25, 0.6299], ["S", "4c", 0.2099, 0.25, 0.3097], ["S", "4c", 0.3776, 0.25, 0.5538]], "relaxed_in": "PBE", "starting_structure": "a measured one from the Crystallography Open Database", "before_relaxation": {"space_group": "Pnma", "cell": {"a": 11.354, "b": 3.991, "c": 11.188}, "sites": [["Bi", "4c", 0.0167, 0.25, 0.1744], ["Bi", "4c", 0.3408, 0.25, 0.9659], ["S", "4c", 0.0492, 0.25, 0.6287], ["S", "4c", 0.2171, 0.25, 0.308], ["S", "4c", 0.3752, 0.25, 0.5575]]}}, "measured": ["Measured at an unlisted temperature: a = 11.354 Å, b = 3.991 Å and c = 11.188 Å (Kyono and Kimata, American Mineralogist 89, 932, 2004; COD 9003474). The relaxed volume is 5.1% larger. In the measured cell, the relaxed fractional coordinates put every atom within 0.09 Å of its measured place."], "notes_on_the_results": {"notes": ["Relaxed Bi₂S₃: space group Pnma, 20 atoms in the primitive cell, 26.64 Å³ per atom, 6.41 g/cm³", "Neighbours: Bi1 has 6 S (3 at 2.69 to 2.71 and 3 at 3.05 to 3.09 Å) [1 more S at 3.69 Å]. Bi2 has 5 S (1 at 2.62, 2 at 2.76 and 2 at 2.99 Å) [2 more S at 3.46 Å]. S1 has 5 Bi (1 at 2.62, 2 at 2.99 and 2 at 3.09 Å). S2 has 3 Bi (1 at 2.71 and 2 at 2.76 Å). S3 has 3 Bi (2 at 2.69 and 1 at 3.05 Å, the nearest two 97° apart).", "The strongest bonds, judged by their lengths, form layers, and the shortest contact between those is S–S at 3.38 Å.", "Formation energy: −0.362 eV per atom, from rhombohedral Bi (space group R-3m) and orthorhombic S₈ (space group Fddd).", "Magnetism: no moments survive from a start with parallel spins.", "Band gap (PBE): 1.38 eV, direct, at a point near k = (0, 0, 0.22). Spin–orbit coupling, which is left out, may narrow or close this gap. In our tests on 266 insulators with bismuth, pooled over methods from PBE and r²SCAN to hybrids and G₀W₀, it took 0.45 eV off the gap in the median, and up to 1.7. Here k is in the reciprocal axes of the conventional cell."]}, "run_times": {"this_calculation": ["PBE single point (20 atoms, 20 k-points, spin-polarised): 32 s on 4 vCPUs (Intel Xeon).", "PBE relaxation (20 atoms, 20 k-points, 10 steps): 59 s on 4 vCPUs (AMD EPYC).", "PBE relaxation (20 atoms, 84 k-points, 2 steps): 16 s on 16 vCPUs (Intel Xeon).", "PBE single point with band energies (20 atoms, 20 k-points, bands at 59 k-points): 12 s on 16 vCPUs (Intel Xeon).", "PBE single point with band energies, 3 runs (20 atoms, 20 k-points): from 25 s (bands at 13 k-points) to 58 s (bands at 26 k-points) on 4 vCPUs (Intel Xeon), summing to 2.1 min.", "Together these used 22 vCPU-minutes."]}}